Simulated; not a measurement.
{"formula": "BaMg2InSn", "space_group": "P4/nmm", "property": "plasma frequency and Fermi velocity", "method": {"name": "r²SCAN", "program": "The DFT code and BoltzTraP2 26.3.1", "known_error": "In our tests on 28 metals, its plasma frequencies missed the measured ones by 13% in the median and were mostly too high, most of all in the magnets Fe and FeSn, at 1.7 and 2.6 times the measured."}, "notes": ["BoltzTraP2 interpolated the bands from 480 irreducible k-points. The sums over the Fermi surface are at 300 K, without spin–orbit coupling. The plasma frequency is Drude's, unscreened. All electrons are taken to have one mean free path λ, which isn't calculated. Correlations that make electrons heavier are left out."], "values": {"plasma_frequency_eV": 3.74, "rms_fermi_velocity_1e5_m_per_s": 7.16, "resistivity_times_mean_free_path_1e-16_ohm_m2": 30.1, "lowest_plasma_frequency_eV": 1.19, "highest_plasma_frequency_eV": 4.51, "resistivity_times_mean_free_path_along_best_axis_1e-16_ohm_m2": 21.3, "resistivity_times_mean_free_path_along_worst_axis_1e-16_ohm_m2": 173}, "structure": {"origin_choice": 2, "cell": {"a": 4.835, "c": 12.53}, "sites": [["Ba", "2c", 0.25, 0.25, 0.2438], ["Mg", "2a", 0.75, 0.25, 0], ["Mg", "2c", 0.25, 0.25, 0.6378], ["In", "2b", 0.75, 0.25, 0.5], ["Sn", "2c", 0.25, 0.25, 0.8657]], "relaxed_in": "r²SCAN", "starting_structure": "a calculated one from the Open Quantum Materials Database"}, "ground_state": {"method": "r²SCAN", "program": "dft", "energy_above_hull_meV_per_atom": 0, "magnetic_order": "none"}, "notes_on_the_results": {"notes": ["The plasma frequency is 4.51 eV in the ab plane and 1.19 along c, with a root mean square of 3.74. On their own k-mesh, these sums have 0.31 states per eV and atom at the Fermi level.", "The resistivity times λ is 21.3 × 10⁻¹⁶ Ω m² in the ab plane and 173 along c, with a harmonic mean of 30.1."]}, "run_times": {"this_property": ["r²SCAN single point with band energies (10 atoms, 144 k-points, bands at 40 k-points): 16 s on 4 vCPUs (Intel Xeon).", "r²SCAN single point with band energies, 6 runs (10 atoms, 144 k-points): from 12 s (bands at 84 k-points) to 32 s (bands at 320 k-points) on 16 vCPUs (AMD EPYC), summing to 2.1 min.", "BoltzTraP2, band interpolation and Boltzmann transport, 4 runs (10 atoms, 5 bands): from 6 s (192 irreducible k-points) to 8 s (480 irreducible k-points) on 4 vCPUs (AMD EPYC), summing to 29 s.", "Together these used 36 vCPU-minutes."]}}